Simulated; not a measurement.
{"formula": "KNbSi2O7", "space_group": "P4bm", "property": "elastic stiffness", "method": {"name": "r²SCAN, from the stresses under strains of about 1% with the atoms relaxed, at 0 K", "program": "dft", "known_error": "In our tests of r²SCAN on semiconductors and insulators without moments, the bulk modulus was typically 6% from the measured one (167 crystals), and the shear modulus 4%, mostly too high (57)."}, "notes": ["The constants are the independent ones, in Voigt's notation, with x along a and y in the plane of a and b.", "The first three moduli are a polycrystal's, as Hill's means of Reuss's and Voigt's bounds, and they give the sound speeds and the Debye temperature. The hydrostatic bulk modulus is a single crystal's, in the limit of zero pressure. The minimum conductivity is Cahill's estimate of what vibrations alone would carry in the same solid fully disordered, at high temperature, and isn't the crystal's.", "An elastically stable crystal can still have unstable vibrations.", "The remaining notes are on the crystal's structure and ground state.", "In a wide-gap oxide of Ti, V, Nb, Ta, Mo or W, the gap in r²SCAN is typically 0 to 15% below the measured edge of absorption, by our tests."], "structure": {"cell": {"a": 8.78, "c": 8.119}, "sites": [["K", "4c", 0.1787, 0.6787, 0], ["Nb", "2a", 0, 0, 0.2254], ["Nb", "2a", 0, 0, 0.7291], ["Si", "4c", 0.3765, 0.8765, 0.3087], ["Si", "4c", 0.3763, 0.8763, 0.7025], ["O", "2a", 0, 0, 0.0058], ["O", "2a", 0, 0, 0.5096], ["O", "2b", 0.5, 0, 0.2362], ["O", "2b", 0.5, 0, 0.7749], ["O", "4c", 0.3814, 0.8814, 0.5056], ["O", "8d", 0.0767, 0.212, 0.2392], ["O", "8d", 0.0762, 0.2114, 0.7715]], "relaxed_in": "r²SCAN", "starting_structure": "a measured one from the Crystallography Open Database"}, "values": {"bulk_modulus_GPa": 108, "shear_modulus_GPa": 59.0, "young_modulus_GPa": 150, "poisson_ratio": 0.27, "elastically_stable": true, "elastic_constants_GPa": {"C11": 267, "C12": 122, "C13": 50.5, "C33": 113, "C44": 46.1, "C66": 75.8}, "density_g_per_cm3": 3.19, "hydrostatic_bulk_modulus_GPa": 94.4, "bulk_modulus_bounds_GPa": [94.4, 122], "shear_modulus_bounds_GPa": [56.1, 61.9], "universal_anisotropy_index": 0.81, "bulk_over_shear_modulus": 1.83, "young_moduli_along_x_y_z_GPa": [204, 204, 100], "linear_compressibilities_along_x_y_z_per_TPa": [1.61, 1.61, 7.38], "longitudinal_sound_speed_km_per_s": 7.66, "transverse_sound_speed_km_per_s": 4.3, "mean_sound_speed_km_per_s": 4.79, "debye_temperature_K": 589, "minimum_lattice_thermal_conductivity_W_per_m_K": 1.5}, "ground_state": {"method": "r²SCAN", "program": "dft", "energy_above_hull_meV_per_atom": 0, "magnetic_order": "none"}, "run_times": {"this_property": ["r²SCAN relaxation in a fixed cell for the elastic constants, 5 runs (44 atoms, 36 k-points): from 20 s (2 steps) to 70 s (6 steps) on 16 vCPUs (AMD EPYC), summing to 4.7 min."]}}